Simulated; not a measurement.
{"property": "hyperfine couplings of a paramagnetic defect, as ESR and ENDOR would see them", "host": "silicon", "formula": "Si", "defect": "Au on a site of Si next to an interstitial vanadium (V, which isn't a vacancy)", "symbol": "Au_Si–V_i", "charge": 2, "spin_S": "1", "method": "Every coupling is calculated by DFT, and not measured, in the plane-wave PAW program VASP 6.6.1 (a patched build), with the tensors as in Szász, Hornos, Marsman and Gali (Phys. Rev. B 88, 075202). Each is under its method's name: the screened hybrid HSE06; DD-PBE0, an unscreened hybrid with a share of 1/ε∞ = 0.089 of exact exchange (with ε∞ from HSE06 in our DFT code); the meta-GGA r²SCAN; or the GGA PBEsol. With less exact exchange a trapped carrier tends to spread further. The cell has 216 sites, on r²SCAN's lattice from our DFT code, with the Γ point alone, a cutoff of 400 eV and the PAW files Au, Si_GW and V_pv. The starting structure and the spin came from an earlier search over sites, shapes and spins, in r²SCAN and HSE06 in our DFT code. HSE06 relaxed it at that spin, aiming at forces under 0.05 eV/Å. Each method was then made self-consistent at that one structure and spin, from HSE06's orbitals. To show the one k-point's error, which is probably smaller in the hybrids, PBEsol was also run on a 2×2×2 Monkhorst–Pack mesh. The contact term includes VASP's perturbative term for the core's polarisation at Au and V, which VASP finds with a GGA's potential in every method. It leaves out the frozen core's polarisation at Si. No quadrupole coupling is given for Au, as the field gradient there depends too much on the PAW file or on spin–orbit coupling. No zero-field splitting is given, since this method can't give one for spins on heavier atoms or on separate anions. The calculation is scalar-relativistic, with no spin–orbit coupling, and so has no g shift and no orbital term. It has no vibrations either. Nuclear spins, moments and abundances are from EasySpin's table, after Stone (IAEA INDC(NDS)-0658 and 0650). For V the quadrupole moment is from Stone's later table (INDC(NDS)-0833).", "lab_check": "For transition-metal guests' own nuclei, the method missed its check against 28 measured couplings: HSE06's median error in a coupling's size was 39%, with 8 within 30%. DD-PBE0's was 39%, r²SCAN's 51% and PBEsol's 48%. Even the 16 d³ and d⁵ ions of V to Fe, which have little orbital moment, were all too small in size in HSE06, by 30 to 57%. The 5 d⁷ and d⁸ ions of Co, Ni and Cu, whose orbital term is left out, were all too large, by 15 to 216%. For nuclei other than transition-metal guests' own, the method passed its check against 73 measured couplings of 45 centres: HSE06's median error in a coupling's size was 7%, with 65 within 30%. DD-PBE0's was 7%, r²SCAN's 10% and PBEsol's 19%. HSE06's median error in 16 measured quadrupole couplings' sizes was 8%, and 58 of 71 centres had the point group of their source's model. Signs weren't checked, and many of the measured values were read from abstracts or from others' tables. Another 8 measured centres have no finished calculation.", "known_error": "In tests in HSE06 on a few centres, the largest coupling of the atom with the most spin changed by up to 7% in a cell twice as large (5 centres, in SiC, AlN, Si₃N₄ and HfO₂), by up to 3% with a higher cutoff and finer grids (9 centres), and by under 1% when relaxed further (10). In the first two of those tests, weaker couplings changed by up to 11% and 6%. All of those were at the Γ point. For five more centres in smaller cells of InGaZnO₄, In₂O₃ and ZnO, three of them at a mean-value point, the higher cutoff and finer grids changed none by over 4%. In narrower gaps the spin reaches further, and the errors are larger: for Se⁺ in Si, in PBEsol, 512 sites on a mesh changed the nearest Si's coupling by about 20%, and a weaker one by over a factor of two. Each PAW file was tested on a few small radicals or free ions, against all-electron X2C in PySCF in the same functional, with the coupling's operator by our own code. Each isotope below has VASP's error in a for the worst test with s-like spin, and for the worst with pure p or d spin, whose a comes from polarisation alone, where there was such a test. Those errors are percentages of the all-electron HSE06 value, and a positive one lies on the side away from zero. With p or d spin, much of r²SCAN's and PBEsol's difference from HSE06 in a is this error in the core's treatment, so b and the atoms' spins compare the functionals more fairly. The field gradients weren't tested in that way. Quadrupole couplings of B, Zn, Ga, Ge and In may be somewhat off. Searching 61 defects again, with three times the random moves, found a lower state at 7 of their 183 stable charges (4%).", "definitions": "Couplings are for H = S·A·I, with the state's whole spin S, and include the sign of the isotope's magnetic moment. The isotropic part a is the contact term. The axial part b is half of the dipolar principal value of largest size, so an axial tensor has a + 2b along its axis and a − b across it. At g = 2, 28.0 MHz splits a line by 1 mT. Vzz is the electric field gradient's principal value of largest size, and η is |Vxx − Vyy|/|Vzz|. In the methods other than HSE06, b and Vzz are from the principal values whose axes lie nearest to HSE06's. An atom's spin is the net spin, in electrons, of all the space that is nearer to it than to any other atom, so a vacancy's is shared among its neighbours. The parts by angular momentum are those within its PAW sphere, which misses much of a diffuse orbital and can take in some of a neighbour's. Places are in Å from the defect's middle. They and the axes are in the Cartesian frame of the primitive cell below. A small v is a vacancy.", "notes": ["Spin lies in the d shell of V. Except in high-spin d⁵ and octahedral d³, the missing orbital term can change its couplings by up to a factor of three, or even their sign."], "structure_in_HSE06": {"in_words": "One Au lies on a 4-fold site of Si, with 4 Si at 2.42 to 2.48 Å and 1 V at 2.75 Å. One V lies between the sites, with 9 Si at 2.45 to 2.77 Å and 1 Au at 2.75 Å. Those two atoms are 2.75 Å apart.", "atoms_as_element_x_y_z_spin": ["Au -1.38 0.00 0.00 -0.11", "V 1.38 0.00 0.00 2.24", "Si -2.92 -1.32 -1.30 -0.03", "Si -2.92 1.30 1.32 -0.03", "Si 0.02 1.44 -1.44 -0.12", "Si 0.02 -1.44 1.45 -0.12", "Si 2.80 -1.43 -1.42 0.02", "Si 2.80 1.42 1.43 0.02", "Si 4.13 0.00 0.00 0.06", "Si 1.40 0.01 -2.77 0.05", "Si 1.40 2.77 -0.01 0.05", "Si 1.40 -2.77 0.01 0.05", "Si 1.40 -0.01 2.77 0.05"]}, "spin_on_all_atoms_by_element": {"HSE06": {"Au": -0.11, "Si": -0.12, "V": 2.23}, "DD-PBE0": {"Au": -0.08, "Si": 0.26, "V": 1.82}, "r²SCAN": {"Au": -0.09, "Si": 0.14, "V": 1.95}, "PBEsol": {"Au": -0.04, "Si": 0.74, "V": 1.3}, "PBEsol on the mesh": {"Au": -0.04, "Si": 0.58, "V": 1.46}}, "isotopes": {"⁵¹V": {"I": "7/2", "γ/2π_MHz/T": 11.213, "Q_barn": -0.052, "natural_abundance_percent": 99.75, "tests_on_radicals": {"with pure d spin": {"all_electron_a_in_HSE06_MHz": -278, "VASP's_error_percent": {"HSE06": 1, "PBEsol": 5}}}}, "¹⁹⁷Au": {"I": "3/2", "γ/2π_MHz/T": 0.741, "Q_barn": 0.547, "natural_abundance_percent": 100.0, "tests_on_radicals": {"with pure d spin": {"all_electron_a_in_HSE06_MHz": -179, "VASP's_error_percent": {"HSE06": -9, "PBEsol": 14}}, "with s-like spin": {"all_electron_a_in_HSE06_MHz": 2786, "VASP's_error_percent": {"HSE06": 5, "r²SCAN": 8, "PBEsol": 12}}, "VASP's_error_in_b_in_HSE06_percent": 25}}, "²⁹Si": {"I": "1/2", "γ/2π_MHz/T": -8.465, "natural_abundance_percent": 4.6832, "tests_on_radicals": {"with s-like spin": {"all_electron_a_in_HSE06_MHz": -416, "VASP's_error_percent": {"HSE06": 1, "r²SCAN": -5, "PBEsol": 2}}, "with pure p spin": {"all_electron_a_in_HSE06_MHz": -145, "VASP's_error_percent": {"HSE06": 3, "r²SCAN": -15, "PBEsol": 8}}, "VASP's_error_in_b_in_HSE06_percent": -1}}}, "about_the_shells": "No symmetry was imposed on the runs. The approximate point group has those of the crystal's operations that keep the nearby atoms within 0.07 Å (0.2 Å in a flexible network, if its bonds match), and the main spins and their couplings within 15%, in HSE06 or on a mesh if one was run. Spins and tensors are averaged over it, since the supercell and its k-point often have less symmetry than the defect. Where they split like nuclei by more than that, the group found is too low. A shell is the nuclei of one element that lie about as far from the defect's middle and whose principal values match within about 5% of the largest, by symmetry or by chance. Its values are their mean, and its place, neighbours and axis are those of one of them. Only the defect's own atoms, those with the most spin and the most strongly coupled are given, and none that lies nearly as close to the defect's image in the next cell. The values are for one frozen structure, whose spin can be gathered on fewer atoms than ESR finds. A real centre that hops or tunnels between like distortions shows their average, and one on another of the host's sites may differ.", "approximate_point_group": "C2v", "shells": [{"nucleus": "⁵¹V", "count": 1, "role": "the defect's own and the one with the most spin in HSE06", "place_Å": "1.38 0.00 0.00", "neighbours": "9 Si at 2.45 to 2.77 Å and 1 Au at 2.75 Å", "spin_on_each_atom": {"HSE06": 2.235, "DD-PBE0": 1.82, "r²SCAN": 1.953, "PBEsol": 1.296, "PBEsol on the mesh": 1.46}, "spin_in_its_sphere_in_HSE06": {"s": 0.019, "p": 0.021, "d": 2.043}, "isotropic_a_MHz": {"HSE06": -86.0, "DD-PBE0": -69.9, "PBEsol": -52.9, "PBEsol on the mesh": -57.5}, "core's_part_of_a_in_HSE06_MHz": -265, "axial_b_MHz": {"HSE06": 9.97, "DD-PBE0": 15.1, "r²SCAN": 10.6, "PBEsol": 16.7, "PBEsol on the mesh": 17.5}, "principal_values_in_HSE06_MHz": [-104, -88.2, -66.0], "axis_of_b_in_HSE06": "0.00 0.71 0.71", "quadrupole_coupling_eQVzz/h_MHz": {"HSE06": 4.0, "DD-PBE0": 4.0, "r²SCAN": 4.01, "PBEsol": 3.72, "PBEsol on the mesh": 3.45}, "η_in_HSE06": 0.4}, {"nucleus": "¹⁹⁷Au", "count": 1, "role": "the defect's own", "place_Å": "-1.38 0.00 0.00", "from_the_nearest_atom_with_the_most_spin_Å": 2.75, "neighbours": "4 Si at 2.42 to 2.48 Å and 1 V at 2.75 Å", "spin_on_each_atom": {"HSE06": -0.114, "DD-PBE0": -0.077, "r²SCAN": -0.093, "PBEsol": -0.038, "PBEsol on the mesh": -0.044}, "spin_in_its_sphere_in_HSE06": {"p": -0.06, "d": -0.02}, "isotropic_a_MHz": {"HSE06": 6.25, "DD-PBE0": 1.52, "r²SCAN": 6.98, "PBEsol": -2.6, "PBEsol on the mesh": -2.17}, "core's_part_of_a_in_HSE06_MHz": 0.84, "axial_b_MHz": {"HSE06": -5.09, "DD-PBE0": -2.8, "r²SCAN": -3.31, "PBEsol": -1.2, "PBEsol on the mesh": -1.74}, "principal_values_in_HSE06_MHz": [12.3, 10.3, -3.93], "axis_of_b_in_HSE06": "0.00 0.71 -0.71"}, {"nucleus": "²⁹Si", "count": 2, "place_Å": "0.02 -1.44 1.45", "from_the_nearest_atom_with_the_most_spin_Å": 2.45, "neighbours": "3 Si at 2.35 to 2.39 Å, 1 V at 2.45 Å and 1 Au at 2.48 Å", "spin_on_each_atom": {"HSE06": -0.122, "DD-PBE0": -0.061, "r²SCAN": -0.085, "PBEsol": -0.013, "PBEsol on the mesh": -0.018}, "spin_in_its_sphere_in_HSE06": {"s": -0.011, "p": -0.067, "d": 0.008}, "isotropic_a_MHz": {"HSE06": 46.4, "DD-PBE0": 30.0, "r²SCAN": 40.7, "PBEsol": 15.9, "PBEsol on the mesh": 19.7}, "axial_b_MHz": {"HSE06": 8.88, "DD-PBE0": 5.56, "r²SCAN": 6.68, "PBEsol": 2.79, "PBEsol on the mesh": 3.37}, "principal_values_in_HSE06_MHz": [64.1, 37.9, 37.0], "axis_of_b_in_HSE06": "0.52 -0.61 0.61"}, {"nucleus": "²⁹Si", "count": 2, "caution": "Some of these results are doubtful; see the notes after them.", "place_Å": "2.80 -1.43 -1.42", "from_the_nearest_atom_with_the_most_spin_Å": 2.47, "neighbours": "4 Si at 2.34 to 2.42 Å and 1 V at 2.47 Å", "spin_on_each_atom": {"HSE06": 0.016, "DD-PBE0": 0.032, "r²SCAN": 0.023, "PBEsol": 0.046, "PBEsol on the mesh": 0.043}, "spin_in_its_sphere_in_HSE06": {"s": -0.006, "p": -0.018, "d": 0.012}, "isotropic_a_MHz": {"HSE06": 24.7, "DD-PBE0": 16.6, "r²SCAN": 23.5, "PBEsol": 4.1, "PBEsol on the mesh": 9.79}, "axial_b_MHz": {"HSE06": 0.81, "DD-PBE0": 0.97, "r²SCAN": 1.14, "PBEsol": 1.06, "PBEsol on the mesh": 0.98}, "principal_values_in_HSE06_MHz": [26.3, 24.0, 23.7], "axis_of_b_in_HSE06": "0.00 -0.71 0.71", "notes_on_the_results": {"caution": ["Between the one k-point and the mesh, PBEsol differs by over a third in this shell's largest hyperfine coupling, so every method is rough there."]}}, {"nucleus": "²⁹Si", "count": 2, "place_Å": "4.13 -2.79 -2.78", "from_the_nearest_atom_with_the_most_spin_Å": 4.8, "neighbours": "4 Si at 2.34 to 2.35 Å", "spin_on_each_atom": {"HSE06": 0.018, "DD-PBE0": 0.02, "r²SCAN": 0.019, "PBEsol": 0.021, "PBEsol on the mesh": 0.023}, "spin_in_its_sphere_in_HSE06": {"s": 0.003, "p": 0.006, "d": 0.001}, "isotropic_a_MHz": {"HSE06": -11.9, "DD-PBE0": -11.9, "r²SCAN": -13.3, "PBEsol": -10.9, "PBEsol on the mesh": -12.5}, "axial_b_MHz": {"HSE06": -1.38, "DD-PBE0": -1.48, "r²SCAN": -1.43, "PBEsol": -1.38, "PBEsol on the mesh": -1.53}, "principal_values_in_HSE06_MHz": [-14.6, -10.5, -10.5], "axis_of_b_in_HSE06": "-0.56 0.59 0.59"}, {"nucleus": "²⁹Si", "count": 2, "place_Å": "-1.42 -2.76 2.76", "from_the_nearest_atom_with_the_most_spin_Å": 4.8, "neighbours": "4 Si at 2.35 to 2.36 Å", "spin_on_each_atom": {"HSE06": -0.012, "DD-PBE0": -0.002, "r²SCAN": -0.004, "PBEsol": 0.006, "PBEsol on the mesh": 0.006}, "spin_in_its_sphere_in_HSE06": {"s": 0.002, "p": -0.004, "d": -0.002}, "isotropic_a_MHz": {"HSE06": -9.68, "DD-PBE0": -9.41, "r²SCAN": -9.32, "PBEsol": -7.06, "PBEsol on the mesh": -8.2}, "axial_b_MHz": {"HSE06": 0.99, "DD-PBE0": 0.58, "r²SCAN": 0.66, "PBEsol": 0.5, "PBEsol on the mesh": 0.33}, "principal_values_in_HSE06_MHz": [-11.2, -10.2, -7.69], "axis_of_b_in_HSE06": "-0.03 -0.71 0.71"}, {"nucleus": "²⁹Si", "count": 4, "place_Å": "1.40 0.01 -2.77", "from_the_nearest_atom_with_the_most_spin_Å": 2.77, "neighbours": "4 Si at 2.35 to 2.42 Å and 1 V at 2.77 Å", "spin_on_each_atom": {"HSE06": 0.046, "DD-PBE0": 0.053, "r²SCAN": 0.057, "PBEsol": 0.055, "PBEsol on the mesh": 0.053}, "spin_in_its_sphere_in_HSE06": {"s": 0.001, "p": 0.017, "d": -0.002}, "isotropic_a_MHz": {"HSE06": -1.33, "DD-PBE0": -1.11, "r²SCAN": -3.55, "PBEsol": -1.77, "PBEsol on the mesh": -0.53}, "axial_b_MHz": {"HSE06": -4.11, "DD-PBE0": -4.18, "r²SCAN": -4.47, "PBEsol": -3.77, "PBEsol on the mesh": -3.91}, "principal_values_in_HSE06_MHz": [-9.54, 3.55, 2.01], "axis_of_b_in_HSE06": "-0.70 0.71 -0.01"}, {"nucleus": "²⁹Si", "count": 1, "place_Å": "4.13 0.00 0.00", "from_the_nearest_atom_with_the_most_spin_Å": 2.75, "neighbours": "4 Si at 2.35 to 2.41 Å and 1 V at 2.75 Å", "spin_on_each_atom": {"HSE06": 0.061, "DD-PBE0": 0.071, "r²SCAN": 0.074, "PBEsol": 0.075, "PBEsol on the mesh": 0.068}, "spin_in_its_sphere_in_HSE06": {"p": 0.02}, "isotropic_a_MHz": {"HSE06": 0.3, "DD-PBE0": 0.03, "r²SCAN": -2.52, "PBEsol": -0.75, "PBEsol on the mesh": -0.93}, "axial_b_MHz": {"HSE06": -4.58, "DD-PBE0": -5.01, "r²SCAN": -5.25, "PBEsol": -4.99, "PBEsol on the mesh": -4.46}, "principal_values_in_HSE06_MHz": [-8.86, 5.38, 4.4], "axis_of_b_in_HSE06": "0.00 0.71 0.71"}], "agreement_between_methods": {"about": "Each is against HSE06. The overlap is 1 − Σ|s − s′|/Σ(|s| + |s′|) over all atoms, and is 1 where their spins are the same. The counts and the mean are over the shells above that have a principal value of 5 MHz or more in HSE06, and the mean is of the changes' sizes, in the principal value whose axis lies nearest to that of HSE06's largest.", "DD-PBE0": {"overlap_of_the_atoms'_spins": 0.86, "shells_with_the_same_sign_of_a": "8 of 8", "same_strongest_shell": true, "mean_change_in_the_largest_principal_value_percent": 19}, "r²SCAN": {"overlap_of_the_atoms'_spins": 0.91, "shells_with_the_same_sign_of_a": "7 of 8", "same_strongest_shell": false, "mean_change_in_the_largest_principal_value_percent": 24}, "PBEsol": {"overlap_of_the_atoms'_spins": 0.67, "shells_with_the_same_sign_of_a": "6 of 8", "same_strongest_shell": true, "mean_change_in_the_largest_principal_value_percent": 41}}, "host_crystal": {"space_group": "Fd-3m", "primitive_cell_Å": ["0.0000 2.7221 -2.7221", "-2.7221 -2.7221 0.0000", "0.0000 2.7221 2.7221"], "supercell_matrix": [[-3, -6, -3], [-3, 0, 3], [-3, 0, -3]], "nearest_image_Å": 16.3}, "run_times": ["a rough start in PBEsol or PBEsol+U, an HSE06 relaxation, and the couplings in HSE06 and then in the three other methods, and in PBEsol on a mesh, in VASP (217 atoms): 7,944 s on 32 vCPUs (AMD EPYC)."]}